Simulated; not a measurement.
{"formula": "CuInS2", "space_group": "P-4m2", "property": "vacancy", "of": {"defect": "Cu vacancy", "charge": 0}, "method": {"name": "r²SCAN supercell, relaxed in a fixed cell", "program": "dft", "known_error": "In 25 pure metals the vacancy's energy was 0.3 eV from the measured one on average and up to 1.1 eV off, and five vacancies other than O's in compounds with a gap were 0.2 to 1.1 eV too low; no alloy or metallic compound was checked, and of magnetic compounds only two oxides, whose O vacancies were 0.3 and 0.9 eV too high."}, "notes": ["It is in a supercell of 64 atoms that repeats every 11.1 Å.", "In the compound the chemical potential of Cu is at most its element's, and wherever it is lower, the vacancy costs less by as much.", "This functional tends to spread holes that may really be localised, with a distortion and a deep level, and no starting structure was made to localise a single one.", "Only the neutral defect was calculated, though in a crystal with a gap a charged one may cost less.", "The remaining notes are on the crystal's structure and ground state.", "r²SCAN puts Cu's and Ag's filled d levels too high, so such a compound's gap is typically 0.6 to 1.1 eV too narrow, and can close."], "caution": "Some of these results are doubtful; see the notes after them.", "values": {"formation_energy_with_its_atom_put_in_its_element_eV": 0.65, "the_same_with_no_atom_moved_eV": 0.77, "element_as": "fcc Cu (space group Fm-3m)", "change_of_net_moment_muB": null}, "structure": {"cell": {"a": 3.932, "c": 5.49}, "sites": [["Cu", "1a", 0, 0, 0], ["In", "1c", 0.5, 0.5, 0.5], ["S", "2g", 0, 0.5, 0.2222]], "relaxed_in": "r²SCAN", "starting_structure": "a calculated one from the Open Quantum Materials Database"}, "ground_state": {"method": "r²SCAN", "program": "dft", "energy_above_hull_meV_per_atom": 0, "magnetic_order": "none"}, "notes_on_the_results": {"notes": ["Relaxing moves the nearest atoms: 4 S by 0.02 Å inwards.", "It has no moment in this cell, where both spins share an odd number of electrons equally, though a lone vacancy would have at least one unpaired. The crystal's gap in r²SCAN is 0.32 eV, and the vacancy leaves 1.0 holes in the valence band or near it. Electrons or holes crowd the band of so small a cell, and an estimate of that, 0.07 eV, has been taken off the energy.", "A learned potential (PET-OMat) gave DFT its first guess, and found no other low minimum by pushing the atoms around this vacancy. Two further starting structures for DFT had a new bond between two of the vacancy's anions. Those gave no clearly lower form."]}, "run_times": {"this_property": ["The learned potential PET-OMat, relaxations of a supercell with a vacancy (63 atoms, 1 defect position): 41 s on 16 vCPUs (AMD EPYC).", "r²SCAN relaxation in a fixed cell, 4 runs (2×2×2 k-mesh): from 18 s (64 atoms, 4 steps) to 2.0 min (63 atoms, 8 steps) on 16 vCPUs (Intel Xeon), summing to 4.6 min.", "r²SCAN single point, 7 runs (63 atoms): from 29 s to 93 s (both of those: 2×2×2 k-mesh, spin-polarised) on 16 vCPUs (Intel Xeon), summing to 6.0 min.", "r²SCAN single point, 2 runs: 11 s (4 atoms, 128 k-points) and 92 s (63 atoms, 2×2×2 k-mesh) on 4 vCPUs (Intel Xeon).", "Together these used 3.1 vCPU-hours.", "Its runs, timed or not, include those on the perfect crystal, but not any shared ones behind its element's energy."]}}